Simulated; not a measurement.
{"formula": "Tl2PbNpS4", "space_group": "P2/m", "property": "electric field gradients and quadrupole couplings", "method": {"name": "r²SCAN+rVV10", "program": "dft", "known_error": "In our tests on 74 crystals, none a known magnet or with a U, 83 quadrupole couplings lay typically 10% from the measured ones, but small ones can be far off, and in four salts with nearly degenerate d orbitals Fe's Mössbauer splittings were mostly 1.6 to 3 times too large."}, "notes": ["The gradients are for atoms at rest. Vzz is the tensor's principal value of largest size. A coupling is the size of eQVzz/h, for the isotope's tabulated quadrupole moment Q (Stone, IAEA, INDC(NDS)-0833, 2021). A site's number counts its element's sites in the structure's order.", "Spin–orbit coupling is left out, which can move the gradients at and beside Tl, Pb and Np. In our tests it moved some heavy elements' by next to nothing, and Bi's in Bi₂Se₃ by over half.", "We haven't compared a gradient at Tl1, Tl2 and Pb with measurement, so the known error doesn't cover it.", "The gradients are those of the magnetic state, whose order, uneven filling of the orbitals or slight distortion can give a site a gradient or an asymmetry that the structure's symmetry forbids. Where it makes a site's atoms differ, the largest is given. An NQR line leaves out the hyperfine field of that order, which would split it.", "The remaining notes are on the crystal's structure and ground state.", "A partly filled 5f shell has several states in r²SCAN, and a calculation can end in one that is up to 0.1 eV per atom above the lowest, with another gap and another ranking of the magnetic orders.", "The ground state's moments on neptunium are the spins alone, without the orbital moments that spin–orbit coupling brings. The real moments on neptunium, and their order, may be quite different, or they may vanish.", "r²SCAN puts the filled 5f levels of neptunium too high and the empty ones too low, so the real gap may be much wider than r²SCAN's.", "r²SCAN+rVV10 can choose the wrong magnetic order, or give one to a crystal that really has none."], "structure": {"cell": {"a": 7.217, "b": 4.11, "c": 7.683, "beta": 107.52}, "sites": [["Tl", "1a", 0, 0, 0], ["Tl", "1e", 0.5, 0.5, 0], ["Pb", "1f", 0, 0.5, 0.5], ["Np", "1g", 0.5, 0, 0.5], ["S", "2m", 0.2649, 0, 0.7081], ["S", "2n", 0.2851, 0.5, 0.297]], "relaxed_in": "r²SCAN+rVV10", "starting_structure": "a calculated one from the Alexandria database"}, "values": {"sites": {"Tl1": {"Vzz_1e21_V_per_m2": -4.57, "asymmetry": 0.1}, "Tl2": {"Vzz_1e21_V_per_m2": -7.09, "asymmetry": 0.38}, "Pb": {"Vzz_1e21_V_per_m2": 4.64, "asymmetry": 0.09}, "Np": {"Vzz_1e21_V_per_m2": null}, "S1": {"Vzz_1e21_V_per_m2": -1.69, "asymmetry": 0.3, "Vzz_axis": "towards a neighbouring Np", "isotope": "33S", "quadrupole_coupling_size_MHz": 2.84, "highest_NQR_line_MHz": 1.44}, "S2": {"Vzz_1e21_V_per_m2": 1.71, "asymmetry": 0.57, "Vzz_axis": "towards a neighbouring Pb", "isotope": "33S", "quadrupole_coupling_size_MHz": 2.86, "highest_NQR_line_MHz": 1.51}}}, "ground_state": {"method": "r²SCAN+rVV10", "program": "dft", "energy_above_hull_meV_per_atom": 9, "magnetic_order": "antiferromagnetic"}, "notes_on_the_results": {"notes": ["In 10²¹ V/m², Vzz comes out as +12.6 (asymmetry 0.33) at Np. That isn't given as a value, since the f shell may be partly filled, and this calculation can't be relied on for which of its orbitals are filled.", "By Löwdin's projections, S1's p orbital along the axis of Vzz holds 1.53 electrons, and the two across it 1.53 each on average; S2's p orbital along the axis of Vzz holds 1.51 electrons, and the two across it 1.53 each on average. These counts move charge from anions to cations, so they compare only between sites with like neighbours, and to about 0.03 electron. In our tests an imbalance of under 0.2 electron followed the gradient poorly."]}, "run_times": {"this_property": ["r²SCAN+rVV10 single point with electric field gradients (16 atoms, 100 k-points, spin-polarised): 89 s on 16 vCPUs (Intel Xeon).", "r²SCAN+rVV10 single point (16 atoms, 100 k-points, spin-polarised): 1.9 min on 16 vCPUs (Intel Xeon).", "Together these used 55 vCPU-minutes."]}}